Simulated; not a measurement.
{"series": "A free film of monoclinic (P2₁/c) ZrO2 with (001) faces, 6 layers of cations thick, at its crystal's own lattice, with n × (H2O taken up) on each face of the cell", "what_changes": "the number n", "about": "These values are gathered from the members' own records, and the series may have further members that aren't given here. A pair of members is compared in the methods that have both. The methods disagree on it if two put it in opposite orders, each by more than any stated margin, and it's otherwise too close to tell if one is within that margin. Signs are counted likewise. A percentage is null where the mean size is within the margin. Agreement between methods doesn't show that they're right.", "quantities": [{"quantity": "the mean surface energy of its two faces, against free H2O at 0 K, in J/m²", "methods_and_checks": ["Single points, in VASP unless another code is named, on r²SCAN+rVV10 structures that the learned potential PET-MAD searched, at 0 K with static nuclei. One-shot HSE06 is HSE06's energy and levels on r²SCAN+rVV10's orbitals, without self-consistency. r²SCAN+rVV10's adsorption energies of water, with no vibrations, against 10 heats measured on oxides' powders: 39% off on average (our mark is 25%), and 10 are too large in size; the changes between them are 59% off (mark 50%), and 26 of 33 go the right way. This missed our marks. r²SCAN+rVV10's adsorption energies of water and ammonia, with no vibrations, against 6 from thermal desorption off single faces of TiO2 and MgO: 24% off on average (our mark is 25%), and 5 are too large in size; the changes between them are 40% off (mark 50%), and 6 of 6 go the right way. This met our marks. r²SCAN+rVV10's surface energies with water, against 7 measured on powders: 62% off on average (our mark is 25%), and 0 are too large in size; the changes between them are 92% off (mark 50%), and 13 of 17 go the right way. This missed our marks. A search with twice the effort, from another seed, found a lower form, by over 0.02 J/m², in 3 of 34 films with an ending or moved ions that keep their phase. The largest gain was 0.09 J/m², or 8% of their mean surface energy. The records give the forms so found, but a film with no such start may have missed as much."], "members": [{"member": "n = 1", "r²SCAN+rVV10": 0.548, "r²SCAN": 0.409, "PBEsol": 0.379, "LDA": 0.357, "one-shot HSE06": 0.407, "HSE06": 0.403}, {"member": "n = 2", "r²SCAN+rVV10": -0.052, "r²SCAN": -0.093, "PBEsol": -0.137, "LDA": -0.388, "one-shot HSE06": 0.026, "HSE06": 0.021}, {"member": "n = 3", "r²SCAN+rVV10": -0.535, "r²SCAN": -0.447, "PBEsol": -0.511, "LDA": -1.101, "one-shot HSE06": -0.181, "HSE06": -0.189}, {"member": "n = 4", "note": "Some of its molecules are on no cation, and its levels depend on how those are turned, so they aren't compared.", "r²SCAN+rVV10": -1.039, "r²SCAN": -0.945, "PBEsol": -1.06, "LDA": -1.716, "one-shot HSE06": -0.67, "HSE06": -0.683}], "agreement": {"margin": 0.02, "all methods": {"on_each_member's_sign": {"agree": 3, "disagree": 1}, "on_each_pair's_order": {"agree": 6, "disagree": 0}}, "r²SCAN against r²SCAN+rVV10": {"on_each_member's_sign": {"agree": 4, "disagree": 0}, "on_each_pair's_order": {"agree": 6, "disagree": 0}, "mean_difference": 0.0005, "mean_absolute_difference_as_percent_of_the_mean_size": 16.7, "mean_absolute_difference_in_changes_between_members_as_percent_of_their_mean_size": 15.8}, "PBEsol against r²SCAN+rVV10": {"on_each_member's_sign": {"agree": 4, "disagree": 0}, "on_each_pair's_order": {"agree": 6, "disagree": 0}, "mean_difference": -0.0628, "mean_absolute_difference_as_percent_of_the_mean_size": 13.8, "mean_absolute_difference_in_changes_between_members_as_percent_of_their_mean_size": 12.3}, "LDA against r²SCAN+rVV10": {"on_each_member's_sign": {"agree": 4, "disagree": 0}, "on_each_pair's_order": {"agree": 6, "disagree": 0}, "mean_difference": -0.443, "mean_absolute_difference_as_percent_of_the_mean_size": 81.4, "mean_absolute_difference_in_changes_between_members_as_percent_of_their_mean_size": 32.2}, "one-shot HSE06 against r²SCAN+rVV10": {"on_each_member's_sign": {"agree": 3, "disagree": 1}, "on_each_pair's_order": {"agree": 6, "disagree": 0}, "mean_difference": 0.165, "mean_absolute_difference_as_percent_of_the_mean_size": 43.3, "mean_absolute_difference_in_changes_between_members_as_percent_of_their_mean_size": 34.4}, "HSE06 against r²SCAN+rVV10": {"on_each_member's_sign": {"agree": 3, "disagree": 1}, "on_each_pair's_order": {"agree": 6, "disagree": 0}, "mean_difference": 0.157, "mean_absolute_difference_as_percent_of_the_mean_size": 42.3, "mean_absolute_difference_in_changes_between_members_as_percent_of_their_mean_size": 33.9}}}, {"quantity": "the film's energy over the compound's usual crystal, against free H2O at 0 K, in meV per cation", "methods_and_checks": ["Single points, in VASP unless another code is named, on r²SCAN+rVV10 structures that the learned potential PET-MAD searched, at 0 K with static nuclei. One-shot HSE06 is HSE06's energy and levels on r²SCAN+rVV10's orbitals, without self-consistency. r²SCAN+rVV10's adsorption energies of water, with no vibrations, against 10 heats measured on oxides' powders: 39% off on average (our mark is 25%), and 10 are too large in size; the changes between them are 59% off (mark 50%), and 26 of 33 go the right way. This missed our marks. r²SCAN+rVV10's adsorption energies of water and ammonia, with no vibrations, against 6 from thermal desorption off single faces of TiO2 and MgO: 24% off on average (our mark is 25%), and 5 are too large in size; the changes between them are 40% off (mark 50%), and 6 of 6 go the right way. This met our marks. r²SCAN+rVV10's surface energies with water, against 7 measured on powders: 62% off on average (our mark is 25%), and 0 are too large in size; the changes between them are 92% off (mark 50%), and 13 of 17 go the right way. This missed our marks. A search with twice the effort, from another seed, found a lower form, by over 0.02 J/m², in 3 of 34 films with an ending or moved ions that keep their phase. The largest gain was 0.09 J/m², or 8% of their mean surface energy. The records give the forms so found, but a film with no such start may have missed as much."], "members": [{"member": "n = 1", "r²SCAN+rVV10": 153.0, "r²SCAN": 114.1, "PBEsol": 105.7, "LDA": 99.6, "one-shot HSE06": 113.5, "HSE06": 112.5}, {"member": "n = 2", "r²SCAN+rVV10": -14.5, "r²SCAN": -26.0, "PBEsol": -38.2, "LDA": -108.4, "one-shot HSE06": 7.3, "HSE06": 5.9}, {"member": "n = 3", "r²SCAN+rVV10": -149.5, "r²SCAN": -124.7, "PBEsol": -142.8, "LDA": -307.5, "one-shot HSE06": -50.6, "HSE06": -52.7}, {"member": "n = 4", "note": "Some of its molecules are on no cation, and its levels depend on how those are turned, so they aren't compared.", "r²SCAN+rVV10": -290.2, "r²SCAN": -263.8, "PBEsol": -295.9, "LDA": -479.2, "one-shot HSE06": -187.0, "HSE06": -190.7}], "agreement": {"margin": 3.0, "all methods": {"on_each_member's_sign": {"agree": 3, "disagree": 1}, "on_each_pair's_order": {"agree": 6, "disagree": 0}}, "r²SCAN against r²SCAN+rVV10": {"on_each_member's_sign": {"agree": 4, "disagree": 0}, "on_each_pair's_order": {"agree": 6, "disagree": 0}, "mean_difference": 0.2, "mean_absolute_difference_as_percent_of_the_mean_size": 16.7, "mean_absolute_difference_in_changes_between_members_as_percent_of_their_mean_size": 15.9}, "PBEsol against r²SCAN+rVV10": {"on_each_member's_sign": {"agree": 4, "disagree": 0}, "on_each_pair's_order": {"agree": 6, "disagree": 0}, "mean_difference": -17.5, "mean_absolute_difference_as_percent_of_the_mean_size": 13.7, "mean_absolute_difference_in_changes_between_members_as_percent_of_their_mean_size": 12.3}, "LDA against r²SCAN+rVV10": {"on_each_member's_sign": {"agree": 4, "disagree": 0}, "on_each_pair's_order": {"agree": 6, "disagree": 0}, "mean_difference": -124.0, "mean_absolute_difference_as_percent_of_the_mean_size": 81.4, "mean_absolute_difference_in_changes_between_members_as_percent_of_their_mean_size": 32.2}, "one-shot HSE06 against r²SCAN+rVV10": {"on_each_member's_sign": {"agree": 3, "disagree": 1}, "on_each_pair's_order": {"agree": 6, "disagree": 0}, "mean_difference": 46.1, "mean_absolute_difference_as_percent_of_the_mean_size": 43.4, "mean_absolute_difference_in_changes_between_members_as_percent_of_their_mean_size": 34.5}, "HSE06 against r²SCAN+rVV10": {"on_each_member's_sign": {"agree": 3, "disagree": 1}, "on_each_pair's_order": {"agree": 6, "disagree": 0}, "mean_difference": 44.0, "mean_absolute_difference_as_percent_of_the_mean_size": 42.4, "mean_absolute_difference_in_changes_between_members_as_percent_of_their_mean_size": 33.9}}}, {"quantity": "the film's gap, in eV", "methods_and_checks": ["Single points, in VASP unless another code is named, on r²SCAN+rVV10 structures that the learned potential PET-MAD searched, at 0 K with static nuclei. One-shot HSE06 is HSE06's energy and levels on r²SCAN+rVV10's orbitals, without self-consistency. The crystals' ionisation energies in HSE06, one-shot or self-consistent, against 9 from photoemission on oxides and GaN: 7% off on average (our mark is 10%), and 3 are too large in size; the changes between them are 71% off (mark 50%), and 24 of 27 go the right way. This missed our marks. A search with twice the effort, from another seed, found a lower form, by over 0.02 J/m², in 3 of 34 films with an ending or moved ions that keep their phase. The largest gain was 0.09 J/m², or 8% of their mean surface energy. The records give the forms so found, but a film with no such start may have missed as much. With hydrogen on the faces, the levels depend on which of several nearly tied arrangements is lowest. In 33 of our first 94 watered films with several forms, those within 0.1 eV of each other differed by over 0.5 eV in the vacuum's step, and by up to 1.9 eV, or 30% of an ionisation energy. One-shot gaps are wider than self-consistent ones by 10% in TiO2, 32% in CeO2, and within 5% of them in our other compounds that had both."], "members": [{"member": "n = 1", "r²SCAN+rVV10": 4.24, "one-shot HSE06": 5.44, "HSE06": 5.34}, {"member": "n = 2", "r²SCAN+rVV10": 4.23, "one-shot HSE06": 5.41, "HSE06": 5.32}, {"member": "n = 3", "r²SCAN+rVV10": 4.33, "one-shot HSE06": 5.53, "HSE06": 5.44}, {"member": "n = 4", "note": "Some of its molecules are on no cation, and its levels depend on how those are turned, so they aren't compared."}], "agreement": {"margin": 0.05, "all methods": {"on_each_member's_sign": {"agree": 3, "disagree": 0}, "on_each_pair's_order": {"agree": 2, "disagree": 0, "too_close_to_tell": 1}}, "one-shot HSE06 against r²SCAN+rVV10": {"on_each_member's_sign": {"agree": 3, "disagree": 0}, "on_each_pair's_order": {"agree": 2, "disagree": 0, "too_close_to_tell": 1}, "mean_difference": 1.19, "mean_absolute_difference_as_percent_of_the_mean_size": 28.0, "mean_absolute_difference_in_changes_between_members_as_percent_of_their_mean_size": 20.0}, "HSE06 against r²SCAN+rVV10": {"on_each_member's_sign": {"agree": 3, "disagree": 0}, "on_each_pair's_order": {"agree": 2, "disagree": 0, "too_close_to_tell": 1}, "mean_difference": 1.1, "mean_absolute_difference_as_percent_of_the_mean_size": 25.8, "mean_absolute_difference_in_changes_between_members_as_percent_of_their_mean_size": 20.0}}}, {"quantity": "the crystal's ionisation energy through the film's faces, as their mean, in eV", "methods_and_checks": ["Single points, in VASP unless another code is named, on r²SCAN+rVV10 structures that the learned potential PET-MAD searched, at 0 K with static nuclei. One-shot HSE06 is HSE06's energy and levels on r²SCAN+rVV10's orbitals, without self-consistency. The crystals' ionisation energies in HSE06, one-shot or self-consistent, against 9 from photoemission on oxides and GaN: 7% off on average (our mark is 10%), and 3 are too large in size; the changes between them are 71% off (mark 50%), and 24 of 27 go the right way. This missed our marks. A search with twice the effort, from another seed, found a lower form, by over 0.02 J/m², in 3 of 34 films with an ending or moved ions that keep their phase. The largest gain was 0.09 J/m², or 8% of their mean surface energy. The records give the forms so found, but a film with no such start may have missed as much. With hydrogen on the faces, the levels depend on which of several nearly tied arrangements is lowest. In 33 of our first 94 watered films with several forms, those within 0.1 eV of each other differed by over 0.5 eV in the vacuum's step, and by up to 1.9 eV, or 30% of an ionisation energy. One-shot gaps are wider than self-consistent ones by 10% in TiO2, 32% in CeO2, and within 5% of them in our other compounds that had both."], "members": [{"member": "n = 1", "r²SCAN+rVV10": 7.07, "one-shot HSE06": 7.8, "HSE06": 7.8}, {"member": "n = 2", "r²SCAN+rVV10": 6.39, "one-shot HSE06": 7.12, "HSE06": 7.09}, {"member": "n = 3", "r²SCAN+rVV10": 6.11, "one-shot HSE06": 6.84, "HSE06": 6.81}, {"member": "n = 4", "note": "Some of its molecules are on no cation, and its levels depend on how those are turned, so they aren't compared."}], "agreement": {"margin": 0.05, "all methods": {"on_each_member's_sign": {"agree": 3, "disagree": 0}, "on_each_pair's_order": {"agree": 3, "disagree": 0}}, "one-shot HSE06 against r²SCAN+rVV10": {"on_each_member's_sign": {"agree": 3, "disagree": 0}, "on_each_pair's_order": {"agree": 3, "disagree": 0}, "mean_difference": 0.73, "mean_absolute_difference_as_percent_of_the_mean_size": 11.2, "mean_absolute_difference_in_changes_between_members_as_percent_of_their_mean_size": 0.0}, "HSE06 against r²SCAN+rVV10": {"on_each_member's_sign": {"agree": 3, "disagree": 0}, "on_each_pair's_order": {"agree": 3, "disagree": 0}, "mean_difference": 0.71, "mean_absolute_difference_as_percent_of_the_mean_size": 10.9, "mean_absolute_difference_in_changes_between_members_as_percent_of_their_mean_size": 3.1}}}, {"quantity": "the energy of the change from the bare film, against free H2O at 0 K, in eV for each (H2O taken up)", "methods_and_checks": ["Single points, in VASP unless another code is named, on r²SCAN+rVV10 structures that the learned potential PET-MAD searched, at 0 K with static nuclei. One-shot HSE06 is HSE06's energy and levels on r²SCAN+rVV10's orbitals, without self-consistency. r²SCAN+rVV10's adsorption energies of water, with no vibrations, against 10 heats measured on oxides' powders: 39% off on average (our mark is 25%), and 10 are too large in size; the changes between them are 59% off (mark 50%), and 26 of 33 go the right way. This missed our marks. r²SCAN+rVV10's adsorption energies of water and ammonia, with no vibrations, against 6 from thermal desorption off single faces of TiO2 and MgO: 24% off on average (our mark is 25%), and 5 are too large in size; the changes between them are 40% off (mark 50%), and 6 of 6 go the right way. This met our marks. r²SCAN+rVV10's surface energies with water, against 7 measured on powders: 62% off on average (our mark is 25%), and 0 are too large in size; the changes between them are 92% off (mark 50%), and 13 of 17 go the right way. This missed our marks. A search with twice the effort, from another seed, found a lower form, by over 0.02 J/m², in 3 of 34 films with an ending or moved ions that keep their phase. The largest gain was 0.09 J/m², or 8% of their mean surface energy. The records give the forms so found, but a film with no such start may have missed as much."], "members": [{"member": "n = 1", "r²SCAN+rVV10": -2.14, "r²SCAN": -1.962, "PBEsol": -1.958, "LDA": -2.485, "one-shot HSE06": -1.792, "HSE06": -1.798}, {"member": "n = 2", "r²SCAN+rVV10": -1.573, "r²SCAN": -1.401, "PBEsol": -1.411, "LDA": -1.866, "one-shot HSE06": -1.214, "HSE06": -1.219}, {"member": "n = 3", "r²SCAN+rVV10": -1.319, "r²SCAN": -1.132, "PBEsol": -1.15, "LDA": -1.642, "one-shot HSE06": -0.926, "HSE06": -0.93}, {"member": "n = 4", "note": "Some of its molecules are on no cation, and its levels depend on how those are turned, so they aren't compared.", "r²SCAN+rVV10": -1.2, "r²SCAN": -1.057, "PBEsol": -1.092, "LDA": -1.489, "one-shot HSE06": -0.899, "HSE06": -0.904}], "agreement": {"margin": 0.03, "all methods": {"on_each_member's_sign": {"agree": 4, "disagree": 0}, "on_each_pair's_order": {"agree": 5, "disagree": 0, "too_close_to_tell": 1}}, "r²SCAN against r²SCAN+rVV10": {"on_each_member's_sign": {"agree": 4, "disagree": 0}, "on_each_pair's_order": {"agree": 6, "disagree": 0}, "mean_difference": 0.17, "mean_absolute_difference_as_percent_of_the_mean_size": 10.9, "mean_absolute_difference_in_changes_between_members_as_percent_of_their_mean_size": 4.5}, "PBEsol against r²SCAN+rVV10": {"on_each_member's_sign": {"agree": 4, "disagree": 0}, "on_each_pair's_order": {"agree": 6, "disagree": 0}, "mean_difference": 0.155, "mean_absolute_difference_as_percent_of_the_mean_size": 10.0, "mean_absolute_difference_in_changes_between_members_as_percent_of_their_mean_size": 7.4}, "LDA against r²SCAN+rVV10": {"on_each_member's_sign": {"agree": 4, "disagree": 0}, "on_each_pair's_order": {"agree": 6, "disagree": 0}, "mean_difference": -0.312, "mean_absolute_difference_as_percent_of_the_mean_size": 20.1, "mean_absolute_difference_in_changes_between_members_as_percent_of_their_mean_size": 6.4}, "one-shot HSE06 against r²SCAN+rVV10": {"on_each_member's_sign": {"agree": 4, "disagree": 0}, "on_each_pair's_order": {"agree": 5, "disagree": 0, "too_close_to_tell": 1}, "mean_difference": 0.35, "mean_absolute_difference_as_percent_of_the_mean_size": 22.5, "mean_absolute_difference_in_changes_between_members_as_percent_of_their_mean_size": 9.3}, "HSE06 against r²SCAN+rVV10": {"on_each_member's_sign": {"agree": 4, "disagree": 0}, "on_each_pair's_order": {"agree": 5, "disagree": 0, "too_close_to_tell": 1}, "mean_difference": 0.345, "mean_absolute_difference_as_percent_of_the_mean_size": 22.2, "mean_absolute_difference_in_changes_between_members_as_percent_of_their_mean_size": 9.5}}}, {"quantity": "the mean surface stress, in N/m", "methods_and_checks": ["Single points, in VASP unless another code is named, on r²SCAN+rVV10 structures that the learned potential PET-MAD searched, at 0 K with static nuclei. One-shot HSE06 is HSE06's energy and levels on r²SCAN+rVV10's orbitals, without self-consistency. It hasn't been checked against measurements. A search with twice the effort, from another seed, found a lower form, by over 0.02 J/m², in 3 of 34 films with an ending or moved ions that keep their phase. The largest gain was 0.09 J/m², or 8% of their mean surface energy. The records give the forms so found, but a film with no such start may have missed as much."], "members": [{"member": "n = 1", "r²SCAN+rVV10": 0.88}, {"member": "n = 2", "r²SCAN+rVV10": 0.62}, {"member": "n = 3", "r²SCAN+rVV10": -3.02}, {"member": "n = 4", "note": "Some of its molecules are on no cation, and its levels depend on how those are turned, so they aren't compared.", "r²SCAN+rVV10": -0.05}]}]}